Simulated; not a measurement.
{"formula": "Tl2PbOsO6", "space_group": "R-3", "property": "refractive index and optical absorption", "method": {"name": "r²SCAN with spin–orbit coupling, by independent particles, with the shift that would give HSE06's gap without the coupling, and without excitons, local fields or phonons", "program": "dft"}, "notes": ["Each transition is smeared by 0.1 eV, which limits how well an onset is placed.", "The onsets share the error of HSE06's gap. In our tests on 13 compounds of Ru, Rh or Os without moments, to which it gave under 2.3 eV, HSE06's gap was always wider than the measured one, by 0.35 eV on average.", "The remaining notes are on the crystal's structure and ground state.", "The ground state's two gaps alone don't show whether spin–orbit coupling has inverted the bands.", "With spin–orbit coupling a gap in r²SCAN is usually too narrow, unless the bands are inverted, so it needn't be nearer the real one than the gap without."], "caution": "Some of these results are doubtful; see the notes after them.", "structure": {"cell": {"a": 6.188, "c": 13.946}, "sites": [["Tl", "6c", 0, 0, 0.2524], ["Pb", "3a", 0, 0, 0], ["Os", "3b", 0, 0, 0.5], ["O", "18f", 0.0657, 0.4535, 0.2445]], "relaxed_in": "r²SCAN", "starting_structure": "a calculated one, made by putting other elements into a structure from the Materials Project or the Crystallography Open Database and relaxing it with the learned potential PET-OMat"}, "values": {"refractive_index_at_long_wavelengths": 3.93, "electronic_permittivity": 15.4, "refractive_index_at_589_nm": 2.6, "refractive_index_at_589_nm_by_polarisation": {"across c": 2.56, "along c": 2.7}, "birefringence_at_long_wavelengths": 0.097, "birefringence_at_589_nm": 0.144, "abbe_number": null, "onset_of_direct_absorption_at_1_per_μm_eV": 0.81, "onset_above_band_gap_eV": 0.37, "onset_of_direct_absorption_at_10_per_μm_eV": 1.18, "direct_absorption_at_589_nm_per_μm": 53, "efficiency_of_an_ideal_solar_cell_0.5_μm_thick_by_direct_absorption_percent": 9.8}, "ground_state": {"method": "r²SCAN", "program": "dft", "energy_above_hull_meV_per_atom": 55, "magnetic_order": "none"}, "notes_on_the_results": {"notes": ["The shift to HSE06's gap, of 0.39 eV, is probably set by d or f levels. It would then be false for the other transitions, and this spectrum far from the real one.", "Every transition is moved up by 0.39 eV, which without the coupling would make the least direct gap 0.86 eV, as in HSE06. The coupling narrows r²SCAN's least direct gap by 0.12 eV, to 0.35 eV, which the shift makes 0.74 eV. It narrows r²SCAN's band gap by 0.11 eV, and the same change turns the 0.56 eV in HSE06 into 0.45 eV.", "The polarisations' onsets lie close together: their spread, from where one reaches 1 per μm to where all do, is 0.01 eV.", "Up to 8 eV, the mean ε₂, smoothed by 0.1 eV, has peaks of 23 at 1.6 eV and 6.0 at 4.2 eV.", "Light of 589 nm lies above the direct gap, so the index there is the real part of a complex one, which we haven't tested and which can change fast with the wavelength. The mean index doesn't rise from 656 nm to 486, where it is 3.11 and 2.24, so it has no Abbe number.", "Sunlight (AM1.5G) offers 66.8 mA/cm² above the band gap of 0.45 eV, of which a film 500 nm thick on a mirror, with no reflection at its front, absorbs 55.1 by direct transitions. With only the radiative loss of a perfect absorber with that gap, a film's efficiency would be 9.8%. That is as uncertain as the absorption near the edge.", "Without the coupling, by the same functional and shift, absorption would reach 1 per μm at 0.91 eV, which is 0.35 eV above its band gap of 0.56 eV; at 589 nm the absorption would be 52 per μm and the index 2.52; a film's efficiency would be 13.8%.", "The shift exceeds the unshifted direct gap with the coupling, so the strength of the absorption near the edge is uncertain.", "The remaining notes are on the crystal's structure and ground state.", "In r²SCAN, a gap as narrow as this crystal's is often half the real one, or less."], "on_the_method": {"known_error": "In our test on pyrite, in which so large a shift was set by d levels, this method put the edge of absorption over 1 eV too high."}}, "run_times": {"this_property": ["r²SCAN single point, 2 runs (10 atoms): 5 s (4×4×4 k-mesh) and 11 s (7×7×7 k-mesh) on 4 vCPUs (Intel Xeon).", "HSE06 single point with band energies, 2 runs (10 atoms, 98 k-points): 26 s (bands at 3 k-points) and 26 s (bands at 9 k-points) on 16 vCPUs (AMD EPYC).", "HSE06 single point (10 atoms, 98 k-points): 14 s on 16 vCPUs (AMD EPYC).", "r²SCAN+SOC single point with band energies (10 atoms, 98 k-points, with a search for the band edges over many further k-points): 7 s on 16 vCPUs (AMD EPYC).", "r²SCAN+SOC ground state and band symmetries (10 atoms, 6×6×6 k-mesh): 29 s on 16 vCPUs (AMD EPYC).", "r²SCAN+SOC single point with independent-particle optics (10 atoms, 162 k-points, 4,374-point k-mesh for the optics, 168 bands): 4.3 min on 16 vCPUs (AMD EPYC).", "r²SCAN single point with independent-particle optics (10 atoms, 162 k-points, 4,374-point k-mesh for the optics, 84 bands): 55 s on 16 vCPUs (AMD EPYC).", "r²SCAN single point with independent-particle optics (10 atoms, 6×6×6 k-mesh, 84 bands, k·p interpolation between the k-points): 41 s on 4 vCPUs (AMD EPYC).", "Together these used 1.9 vCPU-hours."]}}